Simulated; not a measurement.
{"defect": "interstitial O", "place": "0.2 Å into the amorphous Al₂O₃ from interface 1, the upper (110) face of In₀.₅Ga₀.₅As under Al₂O₃", "stack": "Al₂O₃ on In₀.₅Ga₀.₅As(110)", "series": ["interstitial O in a stack of Al₂O₃ on In₀.₅Ga₀.₅As(110), by its depth at interface 1, the upper (110) face of In₀.₅Ga₀.₅As under Al₂O₃"], "model": "The clean cell has 262 atoms and is 11.8 × 12.5 Å in the plane. It repeats 18 Å of In₀.₅Ga₀.₅As and 12 Å of amorphous Al₂O₃, with no vacuum. The cell is a periodic stack of 18 Å of In₀.₅Ga₀.₅As(110), at its own r²SCAN lattice in the plane, and 12 Å of amorphous Al₂O₃, of about 3.2 g/cm³. The alloy is ordered, with In and Ga in alternate (110) planes, and Ga in the outer ones. The channel's two faces have 8 Ga–O, 4 As–Al, 2 Ga–H and 2 As–H bonds. The film has just enough oxygen to close every shell. The learned potentials NEP89 and PET-MAD melted the film and cooled it over about 110 ps, with restraints that kept the faces' chosen bonds, the layers and a small dipole, and kept it from crystallising. It was chosen from several such quenches for a clean gap and a weak field in the channel, in r²SCAN. r²SCAN made and undid 12 defects in it, to let it settle, and relaxed its atoms and its period. A real interface has many local structures, and this is only one model. Its faces' As was allowed to bond to the film's metal but not to O, which sets a large dipole. Six As and two Ga atoms there are threefold. In HSE06 the film's bands, and probably its defects' levels with them, lie 1.5 eV lower against the channel than on a cation-terminated (001) face, and the barrier for electrons is 1.2 eV in place of 2.8. Measured barriers are nearer the latter.", "method": "Plane-wave PAW DFT in our DFT code, with waves that fade out about a cutoff of 510 eV and end at 561, the one k-point (¼, ¼, ¼) and 0.01 eV of Gaussian smearing. The meta-GGA r²SCAN and the screened hybrid HSE06 each relaxed all the atoms, at a fixed lattice. The learned potential PET-MAD, which knows no charge, relaxed 80 starts near this site and proposed 32 forms. Rough neutral single points, and then the relaxed states' orbitals, suggested which charges could be stable with the Fermi level between about -1.6 and 1.3 eV on HSE06's scale below. No charge past ±4 was tried, nor past ±2 in a cell that differs from the clean one only by an O atom or an added H. r²SCAN relaxed the likeliest forms, and some that were built by rule, with the charge +2, +1, 0, −1 or −2. In each charge that it held, it also relaxed any new form among the lowest two that another learned potential found from those forms and 32 or more distortions. That search had two rounds, whose starts and forms are counted together, repeats included. The second had more and other distortions, and handed up to twice as many forms to r²SCAN. Where the added atom had taken a like atom's site, the atoms were numbered anew so that the interstitial comes last, if that centred the model of the images better or let a lower form at the same place count. HSE06 relaxed the lowest of them and further starts, with the charge +1, 0, −1 or −2. Each charge's lowest state was then solved again, in every functional, with a free spin and a search for lower electronic states. A charge counts only if it stays at the defect. Its periodic images are removed by this study's own solution of Komsa and Pasquarello's model, with a Gaussian charge and a fitted dipole between layers of calculated permittivity, lined up at the far atoms. As a check, HSE06 relaxed each state again in a cell of twice the area, without that search. A layer's band edges are calculated apart, in the same functional on a k-mesh, and lined up by the potential at its inner atoms. They are the bulk material's, and lack a thin layer's confinement, though a monolayer's are those of the lone sheet. A crystal's have r²SCAN's shift from spin–orbit coupling, which nothing else has, and a glass's lie in the tails of its bands. No energy has vibrations or temperature.", "known_errors": "Against 10 measured levels of dangling bonds at Si and SiC under SiO₂, HSE06 was 0.58 eV off on average (28% of the gap). That failed our check, as it did no better between like cases than predicting no change. On Si its +1/0 levels were on average 0.31 eV too low (28%), and its 0/−1 levels 0.13 eV too high (12%). On SiC those of a C adatom over a second-layer C, which may not be the measured centre, were 2.01 eV too high (62%). Against 46 measured levels of main-group defects in bulk crystals, placed in the middle of such stacks' channels, HSE06 gave a value for 43, and was 0.13 eV off on average (7% of the gap). That missed our marks, but beat predicting no change between like cases. Against 24 measured levels of transition metals placed likewise, HSE06 was 0.18 eV off on average (13% of the gap). That passed our check. Against 9 measured levels in insulators, which are less surely assigned, HSE06 gave a value for 7, and was 0.54 eV off on average (8% of the insulator's calculated gap), mostly too low. That missed our marks, but beat predicting no change between like cases. Against 36 measured valence offsets at insulators, HSE06 was 0.73 eV off on average (36% of their size), mostly too low. That missed our marks, but beat predicting no change between like cases. HSE06's isotropic hyperfine couplings were a median of 22% from 9 measured ones. That missed our marks, but beat predicting no change between like cases. This stack's HSE06 barrier for holes from In₀.₅Ga₀.₅As into amorphous Al₂O₃, as a mean over its interfaces, is 1.04 eV (39%) over one laboratory's measurement. This stack's HSE06 barrier for electrons from the valence edge of In₀.₅Ga₀.₅As into amorphous Al₂O₃, as a mean over its interfaces, is 1.63 eV (48%) under the median of 2 laboratories' measurements. A 4×4 k-mesh moved r²SCAN's formation energies of seven defects by up to 0.03 eV (about 1%) in a stack on Si that is 12 Å wide, and a Si vacancy's by 0.18 eV (about 5%) in one of 11 Å. The search for forms had one round unless the method says two, and it can miss a lower one, above all in a glass. After one round, a harder search put some charge over 0.1 eV lower in r²SCAN in 18 of 70 random defects, by 0.55 eV on average (19% of those formation energies) and up to 1.3. After two, a third round did so in 8 of 50 others, by 0.47 eV on average (23% of those formation energies) and up to 1.0. A state with fewer than two unpaired electrons had our DFT code's light search for lower electronic states, and its standard one lowered none of 180 such states. In 139 defects, VASP's r²SCAN levels on the same structures differed by 0.02 eV on average (0.8% of the first layer's HSE06 gap).", "notes": ["In HSE06's charge −2 the stack has rebonded well beyond the defect, and an atom over 5 Å away has moved by over 1 Å. Its energy and levels include that rearrangement.", "In HSE06's charge −2 the atoms that have moved or rebonded reach nearly or right across the cell, so that form may need its own periodic images. A cell of twice the area gave no check of it.", "The defect may have further levels in its own layer's wider gap, since a charge whose orbital lies in the bands of In₀.₅Ga₀.₅As can't be kept on it here.", "In charge −2 it lies 2.4 Å into the amorphous Al₂O₃ from interface 1, the upper (110) face of In₀.₅Ga₀.₅As under Al₂O₃.", "At a level outside the gap of In₀.₅Ga₀.₅As, one of the two charges would in time give its carrier to those bands. It stays at the defect here, since this thin cell's gap is wider or its own atoms hold it."], "conventions": "Edges, levels and orbitals count from each functional's own valence edge of In₀.₅Ga₀.₅As, where that layer comes nearest to the defect. A formation energy has the Fermi level there, and exchanges atoms with O₂ molecules. Atoms keep their numbers in the clean stack. The near atoms' places count from the defect's centre, with z across the layers. Each is at its periodic image nearest that, so a bond may cross the cell's edge. An IAO charge is an atom's charge in our DFT code's intrinsic atomic orbitals. A distortion includes any shift of whole layers against each other, which so small a cell can exaggerate.", "band_edges_eV": {"HSE06": {"In₀.₅Ga₀.₅As": {"valence": 0.0, "conduction": 0.52}, "amorphous Al₂O₃": {"valence": -4.1, "conduction": 1.34}}, "HISS": {"In₀.₅Ga₀.₅As": {"valence": 0.0, "conduction": 0.84}, "amorphous Al₂O₃": {"valence": -4.69, "conduction": 1.82}}, "TASK": {"In₀.₅Ga₀.₅As": {"valence": 0.0, "conduction": 0.83}, "amorphous Al₂O₃": {"valence": -3.77, "conduction": 2.35}}, "r²SCAN": {"In₀.₅Ga₀.₅As": {"valence": 0.0, "conduction": 0.19}, "amorphous Al₂O₃": {"valence": -3.48, "conduction": 0.9}}, "G₀W₀ from HSE06, in the bulk crystal, on HSE06's scale, with no like correction to the defect's levels": {"known_error": "G₀W₀'s edges aren't shown to be better than the hybrids'. It has no vertex terms or vibrations, its gap of Si is 1.41 eV, or 26% over the 1.12 measured at room temperature, and a start from r²SCAN made seven crystals' gaps 6 to 15% narrower.", "In₀.₅Ga₀.₅As": {"valence": -0.53, "conduction": 0.14}}}, "lowest held charges as the Fermi level rises through the gap of In₀.₅Ga₀.₅As": {"HSE06": ["−2"], "HISS": ["−2"], "TASK": ["−2"], "r²SCAN": ["−2"]}, "charge_transition_levels": [{"charges": "0/−2", "against In₀.₅Ga₀.₅As": {"under the valence edge": ["HSE06", "HISS", "TASK", "r²SCAN"]}, "in_HSE06": {"both_charges_can_be_the_lowest": true, "mass_weighted_distortion_angstrom_root_u": 24.1, "note": "The two charges differ in their bonds, so the distortion and any relaxation energy include that rebonding, which may have a barrier.", "from the edges of In₀.₅Ga₀.₅As, eV": {"under_conduction": 0.73}, "from the edges of amorphous Al₂O₃, eV": {"over_valence": 3.89, "under_conduction": 1.55}}}], "charge_states": [{"charge": "0", "formation_energy_eV": {"HSE06": -2.93, "HISS": -3.26, "r²SCAN": -3.05}, "in_HSE06": {"net_spin_moment_mu_B": 0, "atoms": [{"atom": "O263", "bonds_angstrom": {"Al234": 1.687, "As97": 1.762}, "bond_angles_degrees": [165.3], "iao_charge": -0.87}, {"atom": "As97", "bonds_angstrom": {"O263": 1.762, "Ga101": 2.552, "Ga98": 2.569, "In85": 2.615}, "bond_angles_degrees": [98.3, 103.2, 103.7, 104.0, 116.0, 127.2], "iao_charge": 0.4, "iao_charge_in_the_clean_stack": -0.24}, {"atom": "Al234", "bonds_angstrom": {"O263": 1.687, "O115": 1.752, "O113": 1.76, "O176": 1.823}, "bond_angles_degrees": [99.5, 105.4, 108.0, 109.6, 114.4, 118.3], "iao_charge": 1.32, "iao_charge_in_the_clean_stack": 1.15}, {"atom": "Al147", "bonds_angstrom": {"O193": 1.733, "O113": 1.756, "O180": 1.807, "O138": 1.817}, "bond_angles_degrees": [88.6, 93.9, 112.8, 113.8, 118.6, 131.6], "iao_charge": 1.36, "iao_charge_in_the_clean_stack": 1.31}, {"atom": "O176", "bonds_angstrom": {"Al160": 1.781, "Al234": 1.823, "Al222": 1.927}, "bond_angles_degrees": [111.3, 119.0, 128.2], "iao_charge": -0.89, "iao_charge_in_the_clean_stack": -0.89}, {"atom": "O245", "bonds_angstrom": {"Al258": 1.719, "Al222": 1.847, "Al242": 1.928}, "bond_angles_degrees": [92.2, 118.2, 135.9], "iao_charge": -0.9, "iao_charge_in_the_clean_stack": -0.89}], "new_bonds_angstrom": {"As97–O263": 1.76, "O176–Al222": 1.93, "Al234–O263": 1.69, "Al242–O245": 1.93}, "broken_bonds_angstrom": {"As97–Al234": 3.42, "Al147–O176": 3.05, "Al234–O245": 3.26}, "largest_move_of_a_host_atom_angstrom": {"within 5 Å": 0.9, "beyond": 0.28}, "included_correction_for_periodic_images_eV": -0.01, "near_atoms_angstrom": {"O263": [0.0, 0.0, 0.0], "Al234": [-1.35, -0.14, 1.0], "As97": [1.23, -0.22, -1.24], "O113": [-2.03, -1.75, 0.85], "O176": [-0.96, -0.15, 2.79], "O115": [-2.65, 1.02, 0.81], "O215": [1.95, -0.58, 2.16], "O245": [1.07, 1.65, 2.26], "Al242": [2.75, 0.98, 1.57], "In85": [-0.36, -0.37, -3.32], "Ga101": [2.27, 2.1, -1.45], "Al222": [0.85, 0.18, 3.35], "Al147": [-1.13, -2.99, 1.71], "Ga98": [2.45, -2.48, -1.23], "O111": [3.02, 2.22, 0.27], "O180": [0.63, -3.15, 2.08], "Ga107": [-3.43, 1.54, -1.11], "Al258": [0.48, 3.17, 2.81], "O193": [-1.68, -4.14, 0.54], "Al160": [-2.09, -0.05, 4.16], "O138": [-1.64, -3.21, 3.44]}}, "change of HSE06's formation energy in a cell of twice the area, eV": -0.1, "higher_forms_without_the_electronic_search": {"r²SCAN": [{"eV_higher": 0.31, "net_spin_moment_mu_B": 0, "new_bonds_angstrom": {"As97–O263": 1.78, "H110–Al204": 1.94, "O176–Al243": 1.93, "Al234–O263": 1.72}, "broken_bonds_angstrom": {"As97–Al234": 3.35, "Al147–O176": 3.22, "Al234–O245": 2.98}}, {"eV_higher": 0.35, "net_spin_moment_mu_B": 0, "new_bonds_angstrom": {"As97–O263": 1.76, "Al234–O263": 1.71}, "broken_bonds_angstrom": {"As97–Al234": 3.31, "Al234–O245": 2.69}}, {"eV_higher": 0.42, "net_spin_moment_mu_B": 0, "new_bonds_angstrom": {"As97–O263": 1.82, "Ga101–O263": 1.95, "Al242–O263": 1.84}, "broken_bonds_angstrom": {"As97–Ga101": 3.42}}, {"eV_higher": 1.44, "net_spin_moment_mu_B": 0, "new_bonds_angstrom": {"In85–O263": 2.18, "As97–Al242": 2.51, "As97–O263": 1.84, "Ga101–O263": 1.95}, "broken_bonds_angstrom": {"In85–As97": 3.38, "As97–Ga101": 3.11}}, {"eV_higher": 1.6, "net_spin_moment_mu_B": 0, "new_bonds_angstrom": {"As92–O263": 1.79, "Ga107–O263": 1.8}, "broken_bonds_angstrom": {"As92–Ga107": 3.28}}, {"eV_higher": 1.74, "net_spin_moment_mu_B": 0, "new_bonds_angstrom": {"As97–O263": 1.81, "Ga101–O263": 1.83}, "broken_bonds_angstrom": {"As97–Ga101": 3.36}}]}}, {"charge": "−2", "formation_energy_eV": {"HSE06": -3.35, "HISS": -3.32, "r²SCAN": -4.14}, "in_HSE06": {"net_spin_moment_mu_B": 0, "atoms": [{"atom": "O263", "bonds_angstrom": {"Al243": 1.723, "Al234": 1.795, "Al160": 1.919}, "bond_angles_degrees": [96.5, 100.1, 125.2], "iao_charge": -0.93}, {"atom": "As97", "bonds_angstrom": {"Ga101": 2.486, "Ga98": 2.538, "In85": 2.583}, "bond_angles_degrees": [94.5, 95.7, 116.7], "iao_charge": -0.28, "iao_charge_in_the_clean_stack": -0.24}, {"atom": "Al234", "bonds_angstrom": {"O263": 1.795, "O113": 1.924, "O176": 1.956, "O245": 2.009, "O115": 2.019}, "iao_charge": 1.25, "iao_charge_in_the_clean_stack": 1.15}, {"atom": "O115", "bonds_angstrom": {"Al238": 1.835, "Ga107": 1.987, "Al234": 2.019}, "bond_angles_degrees": [106.7, 116.2, 129.1], "iao_charge": -0.83, "iao_charge_in_the_clean_stack": -0.87}, {"atom": "Al243", "bonds_angstrom": {"O263": 1.723, "O155": 1.763, "O260": 1.772, "O211": 1.788}, "bond_angles_degrees": [86.8, 99.8, 111.7, 113.6, 115.6, 127.4], "iao_charge": 1.36, "iao_charge_in_the_clean_stack": 1.35}, {"atom": "Al127", "bonds_angstrom": {"O239": 1.779, "O248": 1.801, "O229": 1.809, "O150": 1.824}, "bond_angles_degrees": [89.0, 101.5, 103.5, 104.4, 116.4, 138.2], "iao_charge": 1.35, "iao_charge_in_the_clean_stack": 1.31}, {"atom": "O196", "bonds_angstrom": {"Al216": 1.668, "Al149": 1.719}, "bond_angles_degrees": [128.4], "iao_charge": -0.94, "iao_charge_in_the_clean_stack": -0.91}, {"atom": "O137", "bonds_angstrom": {"Al136": 1.761, "Al216": 1.803, "Al135": 1.999}, "bond_angles_degrees": [86.8, 108.4, 121.1], "iao_charge": -0.89, "iao_charge_in_the_clean_stack": -0.87}], "new_bonds_angstrom": {"Ga104–O193": 2.13, "O115–Al238": 1.84, "Al135–O137": 2.0, "Al160–O263": 1.92, "Al173–O246": 2.13, "O176–Al222": 1.89, "Al225–O237": 1.88, "Al234–O263": 1.79, "Al243–O263": 1.72}, "broken_bonds_angstrom": {"As97–Al234": 3.25, "O115–Al243": 2.98, "Al127–O196": 2.76, "O137–Al249": 2.57, "Al168–O217": 3.5, "O187–Al238": 3.1, "Al205–O237": 2.72, "Al238–O262": 3.81, "Al240–O246": 3.73}, "largest_move_of_a_host_atom_angstrom": {"within 5 Å": 1.34, "beyond": 1.27}, "included_correction_for_periodic_images_eV": 0.27, "near_atoms_angstrom": {"As97": [1.07, -0.17, -0.92], "Al234": [-1.31, 0.38, 1.23], "O113": [-1.62, -1.37, 0.5], "O245": [0.08, 1.42, 2.24], "O115": [-1.85, 2.08, 0.29], "O215": [2.1, -0.3, 2.06], "O176": [-0.81, -0.73, 2.76], "In85": [-0.23, -0.25, -3.15], "Al147": [-1.08, -2.51, 1.8], "Ga101": [2.28, 1.93, -1.48], "Al222": [0.82, 0.07, 3.3], "Ga98": [2.33, -2.34, -1.28], "O263": [-2.85, 0.4, 2.15], "Al242": [3.34, 0.77, 1.38], "O111": [3.23, 2.05, 0.19], "O180": [0.62, -3.14, 2.14], "Ga107": [-3.14, 1.89, -1.21], "Al238": [-2.11, 3.76, 1.0], "Al160": [-2.19, -0.02, 3.9], "Al243": [-3.71, 1.82, 2.6], "O260": [-2.76, 1.81, 4.1], "O155": [-3.71, 3.38, 1.78], "O211": [-5.36, 1.14, 2.73], "Al135": [1.82, -4.04, 6.23], "Al136": [1.36, 5.26, 5.5], "O239": [5.93, -2.19, 5.88], "O137": [2.47, -5.91, 5.95], "Al127": [5.62, -3.52, 7.02], "O229": [4.41, -2.75, 8.14], "O248": [5.75, -4.99, 6.0], "O150": [-4.6, -3.9, 7.73], "Al216": [2.74, -5.98, 7.73], "O196": [4.34, -5.7, 8.12], "Al149": [5.2, -6.24, 9.51]}}, "higher_forms_without_the_electronic_search": {"r²SCAN": [{"eV_higher": 0.32, "net_spin_moment_mu_B": 0, "new_bonds_angstrom": {"As102–Al258": 2.65, "Ga107–O263": 1.97, "Al123–O150": 2.19, "Al135–O137": 2.01, "O176–Al222": 1.94, "Al222–O256": 2.02, "Al225–O237": 1.87, "Al238–O263": 1.75, "Al258–O263": 1.98}, "broken_bonds_angstrom": {"As97–Al234": 3.36, "Ga107–O115": 2.86, "O137–Al249": 2.71, "Al147–O176": 2.69, "Al168–O217": 3.51, "O187–Al238": 2.82, "Al205–O237": 2.81, "Al238–O262": 3.38, "Al240–O246": 3.64, "O256–Al258": 3.82}}, {"eV_higher": 0.51, "net_spin_moment_mu_B": 0, "new_bonds_angstrom": {"As102–Al258": 2.58, "Ga107–O263": 1.9, "Al123–O150": 2.2, "Al135–O137": 2.02, "O176–Al222": 1.88, "Al222–O256": 1.99, "Al225–O237": 1.85, "Al238–O263": 1.83, "Al258–O263": 1.79}, "broken_bonds_angstrom": {"As97–Al234": 3.45, "Ga107–O115": 3.47, "O124–Al258": 2.8, "O137–Al249": 2.64, "Al147–O176": 2.74, "Al168–O217": 3.08, "O187–Al238": 2.89, "Al205–O237": 2.91, "Al222–O245": 2.9, "Al240–O246": 3.58, "O256–Al258": 4.16}}]}}], "to_add_to_HSE06's_formation_energies_eV": {"with O from amorphous Al₂O₃ that is in equilibrium with the element Al": 5.0}, "charges_tried_and_not_held": {"HSE06": {"+1": "the charge or a change of bonds went elsewhere in the stack", "−1": "the charge or a change of bonds went elsewhere in the stack"}, "r²SCAN": {"+2": "a hole lay in the stack's own filled states, wholly or in part", "+1": "the charge or a change of bonds went elsewhere in the stack", "−1": "the charge or a change of bonds went elsewhere in the stack"}}, "agreement_of_the_functionals": {"formation_energies_of_one_sign": "2 of 2"}, "run_times": ["r²SCAN relaxation in our DFT code (262 atoms): 150 s on 16 vCPUs (AMD EPYC).", "search of the defect's forms with the learned potential PET-MAD, 2 runs (263 atoms): 447 to 614 s each on 16 vCPUs (AMD EPYC, Intel Xeon).", "r²SCAN single point with a search for lower states in our DFT code (262 atoms): 126 s on 32 vCPUs (AMD EPYC).", "r²SCAN rough single points on the proposed forms in our DFT code, 8 runs (263 atoms): 225 to 513 s each on 16 vCPUs (AMD EPYC 9755, Intel Xeon 6975P-C, Intel Xeon Platinum 8259CL).", "r²SCAN relaxation in our DFT code, 24 runs (262 to 263 atoms): 15 to 55 s each on one H100.", "relaxations with a learned potential, and not DFT, 4 runs (263 atoms): 10 to 14 s each on one shared H100.", "r²SCAN single point with a search for lower states in our DFT code, 5 runs (263 atoms): 15 to 17 s each on one H100.", "HSE06 relaxation in our DFT code, 2 runs (262 to 524 atoms): 30 to 64 s each on one H200.", "HSE06 single point with a search for lower states in our DFT code (262 atoms): 59 s on one H200.", "HSE06 relaxation in our DFT code, 6 runs (263 to 525 atoms): 24 to 101 s each on one H100.", "HSE06 single point with a search for lower states in our DFT code, 3 runs (263 atoms): 54 to 60 s each on one H100.", "HISS single point with a search for lower states in our DFT code, 3 runs (262 to 263 atoms): 74 to 85 s each on one H100.", "TASK single point with a search for lower states in our DFT code, 2 runs (263 atoms): 16 to 21 s each on one H100.", "TASK single point with a search for lower states in our DFT code (262 atoms): 118 s on 32 vCPUs (AMD EPYC)."]}